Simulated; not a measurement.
{"formula": "BaPt(SO4)2", "space_group": "C2/m", "property": "Bader charges", "method": {"name": "r²SCAN, with Bader's analysis of the density", "program": "our DFT code", "known_error": "In our tests on over 100 crystals, our DFT code's and VASP's mean charges of an element differed by 0.01 e in the median, and by about 0.3 e at most, in perchlorates, where our DFT code's match a calculation with all the electrons."}, "notes": ["Sites are numbered by element in the order of the structure's list, and are given only where an element's atoms differ by 0.05 e or more.", "A Bader charge is not an oxidation state: in a salt it's usually smaller, and in an alloy it also counts how the atoms share the space.", "Our own script averages the atoms' charges, and gives any maximum of the density on a bond between two like atoms of a non-metal or metalloid to those atoms.", "The values leave out spin–orbit coupling.", "The remaining notes are on the crystal's structure and ground state.", "In our tests on compounds of Rh, Ir, Pd, Pt or Au with oxygen or a halogen, the gap in r²SCAN was typically 30 to 50% narrower than HSE06's, which may itself be too wide."], "structure": {"cell": {"a": 10.57, "b": 5.048, "c": 8.212, "beta": 119.53}, "sites": [["Ba", "2a", 0, 0, 0], ["Pt", "2c", 0, 0, 0.5], ["S", "4i", 0.406, 0, 0.23], ["O", "4i", 0.2853, 0, 0.2657], ["O", "4i", 0.3672, 0, 0.032], ["O", "8j", 0.0027, 0.2592, 0.3145]], "relaxed_in": "r²SCAN", "starting_structure": "a calculated one from the Alexandria database"}, "values": {"mean_charges_e": {"Ba": 1.74, "Pt": 1.04, "S": 4.04, "O": -1.36}, "charges_of_unlike_sites_e": {"O1": -1.41, "O2": -1.42, "O3": -1.3}, "mean_basin_volumes_Å3": {"Ba": 24.6, "Pt": 23.3, "S": 3.6, "O": 15.7}}, "ground_state": {"method": "r²SCAN", "program": "our DFT code", "energy_above_hull_meV_per_atom": 30, "magnetic_order": "none"}, "notes_on_the_results": {"notes": ["The basins leave out 5% of the cell, where the density is under 0.001 electrons per bohr³."]}, "run_times": {"this_property": ["Our DFT code, r²SCAN single point with Bader charges (12 atoms, 200 k-points): 23 s on 4 vCPUs (AMD EPYC)."]}}